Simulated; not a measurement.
{"formula": "Zn2GaSiAs4", "space_group": "I-42m", "property": "plasma frequency and Fermi velocity", "method": {"name": "r²SCAN", "program": "The DFT code and BoltzTraP2 26.3.1", "known_error": "In our tests on 28 metals, its plasma frequencies missed the measured ones by 13% in the median and were mostly too high, most of all in the magnets Fe and FeSn, at 1.7 and 2.6 times the measured."}, "notes": ["BoltzTraP2 interpolated the bands from 278 irreducible k-points. The sums over the Fermi surface are at 300 K, without spin–orbit coupling. The plasma frequency is Drude's, unscreened. All electrons are taken to have one mean free path λ, which isn't calculated. Correlations that make electrons heavier are left out."], "values": {"plasma_frequency_eV": 3.3, "rms_fermi_velocity_1e5_m_per_s": 5.06, "resistivity_times_mean_free_path_1e-16_ohm_m2": 24.1, "lowest_plasma_frequency_eV": 2.76, "highest_plasma_frequency_eV": 3.54, "resistivity_times_mean_free_path_along_best_axis_1e-16_ohm_m2": 21.4, "resistivity_times_mean_free_path_along_worst_axis_1e-16_ohm_m2": 32.3}, "structure": {"cell": {"a": 5.486, "c": 11.639}, "sites": [["Zn", "4d", 0, 0.5, 0.25], ["Ga", "2a", 0, 0, 0], ["Si", "2b", 0, 0, 0.5], ["As", "8i", 0.243, 0.243, 0.3772]], "relaxed_in": "r²SCAN", "starting_structure": "a calculated one from the Alexandria database"}, "ground_state": {"method": "r²SCAN", "program": "dft", "energy_above_hull_meV_per_atom": 50, "magnetic_order": "none"}, "notes_on_the_results": {"notes": ["The plasma frequency is 3.54 eV in the ab plane and 2.76 along c, with a root mean square of 3.30. On their own k-mesh, these sums have 0.36 states per eV and atom at the Fermi level.", "The resistivity times λ is 21.4 × 10⁻¹⁶ Ω m² in the ab plane and 32.3 along c, with a harmonic mean of 24.1."]}, "run_times": {"this_property": ["r²SCAN single point with band energies, 2 runs (8 atoms, 245 k-points): 19 s (bands at 48 k-points) and 30 s (bands at 114 k-points) on 4 vCPUs (AMD EPYC).", "r²SCAN single point with band energies, 3 runs (8 atoms, 245 k-points): from 16 s to 18 s (both of those: bands at 320 k-points) on 16 vCPUs (AMD EPYC), summing to 51 s.", "BoltzTraP2, band interpolation and Boltzmann transport, 3 runs (8 atoms, 3 bands): from 5 s (278 irreducible k-points) to 7 s (48 irreducible k-points) on 4 vCPUs (AMD EPYC), summing to 18 s.", "Together these used 18 vCPU-minutes."]}}